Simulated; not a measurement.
{"formula": "Ca3LuSb3", "space_group": "Cc", "property": "Mössbauer parameters", "of": {"nucleus": "121Sb"}, "method": {"name": "r²SCAN+rVV10", "program": "dft", "known_error": "In our tests its isomer shifts missed 16 measured ones by 0.5 mm/s on average, and its quadrupole couplings missed 83 measured ones of various elements, three of them Sb's, by 10% in the median."}, "notes": ["The parameters are for atoms at rest. Velocities are for the γ ray of 37.13 keV. The coupling is eQVzz, for the ground level's tabulated quadrupole moment Q of −543 mb (Stone, IAEA, INDC(NDS)-0833, 2021). A site's number counts its element's sites in the structure's order.", "The isomer shift is against InSb, from the density at the nucleus by a straight line that is fitted to the measured shifts of 16 sites. In our tests that line put InSb itself at +0.47 mm/s, and not at zero. How well it ranks similar crystals hasn't been tested.", "Spin–orbit coupling is left out, which can move the gradients at and beside Lu and Sb. In our tests it moved some heavy elements' by next to nothing, and Bi's in Bi₂Se₃ by over half.", "The remaining notes are on the crystal's structure and ground state.", "Without spin–orbit coupling, a narrow gap in r²SCAN+rVV10 of a compound of Sb, Te, Hg or Tl can be too wide as well as too narrow.", "With spin–orbit coupling a gap in r²SCAN+rVV10 is usually too narrow, so it needn't be nearer the real one than the gap without."], "values": {"sites": {"Sb1": {"isomer_shift_mm_per_s": 1.52, "quadrupole_coupling_mm_per_s": -2.91, "Vzz_1e21_V_per_m2": 6.64, "asymmetry": 0.16, "Vzz_axis": "at 89° to its shortest bond (to Lu)"}, "Sb2": {"isomer_shift_mm_per_s": 1.57, "quadrupole_coupling_mm_per_s": -1.89, "Vzz_1e21_V_per_m2": 4.31, "asymmetry": 0.18, "Vzz_axis": "at 82° to its shortest bond (to Lu)"}, "Sb3": {"isomer_shift_mm_per_s": 1.47, "quadrupole_coupling_mm_per_s": -3.81, "Vzz_1e21_V_per_m2": 8.69, "asymmetry": 0.11, "Vzz_axis": "at 86° to its shortest bond (to Ca)"}}, "mean_isomer_shift_mm_per_s": 1.52}, "structure": {"cell": {"a": 9.313, "b": 13.063, "c": 8.087, "beta": 125.03}, "sites": [["Ca", "4a", 0, 0.0002, 0], ["Ca", "4a", 0.0995, 0.248, 0.2113], ["Ca", "4a", 0.3142, 0.1791, 0.8458], ["Lu", "4a", 0.0681, 0.4254, 0.8505], ["Sb", "4a", 0.239, 0.3827, 0.6014], ["Sb", "4a", 0.3218, 0.0593, 0.4837], ["Sb", "4a", 0.4259, 0.3096, 0.2211]], "relaxed_in": "r²SCAN+rVV10", "starting_structure": "a guess, made by putting other elements into another crystal's structure, and relaxing or resizing it with learned potentials"}, "ground_state": {"method": "r²SCAN+rVV10", "program": "dft", "energy_above_hull_meV_per_atom": 7, "magnetic_order": "none"}, "notes_on_the_results": {"notes": ["By Löwdin's projections, Sb1's valence shell holds 1.54 s and 4.15 p electrons, of which the p orbital along the axis of Vzz holds 1.36 electrons, and the two across it 1.40 each on average; Sb2's valence shell holds 1.53 s and 4.14 p electrons, of which the p orbital along the axis of Vzz holds 1.37 electrons, and the two across it 1.39 each on average; Sb3's valence shell holds 1.55 s and 4.16 p electrons, of which the p orbital along the axis of Vzz holds 1.34 electrons, and the two across it 1.41 each on average. These counts move charge from anions to cations, so they compare only between sites with like neighbours, and to about 0.03 electron. In our tests an imbalance of under 0.2 electron followed the gradient poorly. In a few test crystals an s electron was worth about −19 mm/s of shift, and a p electron +1.", "The remaining notes are on the crystal's structure and ground state.", "The crystal lies 7 meV per atom above another structure of this formula, one from our own calculations in space group R3c."]}, "run_times": {"this_property": ["r²SCAN+rVV10 single point with electric field gradients (14 atoms, 96 k-points): 33 s on 16 vCPUs (Intel Xeon).", "r²SCAN+rVV10 single point (14 atoms, 96 k-points): 34 s on 16 vCPUs (Intel Xeon).", "Together these used 18 vCPU-minutes."]}}